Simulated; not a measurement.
{"formula": "Mo2C", "space_group": "P-31m", "property": "dilute substitutional solute", "of": {"solute": "Se"}, "method": {"name": "r²SCAN supercell, relaxed in a fixed cell and corrected for its strain", "program": "dft", "known_error": "In pure non-magnetic metals, plain r²SCAN missed 22 measured heats of solution by 0.13 eV on average and up to 0.5, 32 changes of volume by 0.6 Å³ and up to 3.8, with transition metals' the worst, and 18 bindings with a vacancy by 0.07 eV and up to 0.2, and all three heats at saturation were 0.3 to 0.7 eV too high; no compound was checked."}, "notes": ["One atom of Se took the place of one of C or Mo in a supercell of 72 atoms that repeats every 9.5 Å, and the atoms were relaxed in the fixed cell. Each of three unlike sites was calculated.", "An element's sites are numbered in the order in which the structure lists them."], "caution": "Some of these results are doubtful; see the notes after them.", "values": {"replaces": "C", "site": ["C", "1a", 0, 0, 0], "heat_of_solution_from_its_element_eV": 3.14, "chemical_potential_of_the_replaced_atom_for_that_heat_from_its_element_eV": -0.34, "heat_of_solution_at_saturation_eV": 4.26, "change_of_volume_Å3_per_solute_atom": 14.3}, "structure": {"cell": {"a": 5.214, "c": 4.756}, "sites": [["Mo", "6k", 0.3333, 0, 0.2485], ["C", "1a", 0, 0, 0], ["C", "2d", "1/3", "2/3", 0.5]], "relaxed_in": "r²SCAN", "starting_structure": "a calculated one from the Open Quantum Materials Database"}, "ground_state": {"method": "r²SCAN", "program": "dft", "energy_above_hull_meV_per_atom": 19, "magnetic_order": "none"}, "notes_on_the_results": {"notes": ["Its heat of solution on C1 is 3.14 eV, counted from trigonal Se (space group P3_121). That is for the growth of the host that favours the solute most, with a chemical potential, counted from the element at 0 K, of −0.34 eV for C, in equilibrium with elemental Mo. The heat would be 3.43 eV on Mo and 3.56 eV on C2, in the growth that favours each. So those differences needn't be site preferences. The Se prefers the site of C1 to that of Mo by 0.31 eV where the host is grown poorest in C, and the site of C1 to that of Mo by 0.24 eV where it is poorest in Mo. At saturation the heat on C1 is 4.26 eV, with chemical potentials, counted from the elements at 0 K, of −1.12 eV for Se and −0.34 eV for C, in equilibrium with elemental Mo and solid MoSe₂ from the Materials Project. The higher the heat at saturation, the less dissolves.", "With the Se on C1, relaxing moves the nearest atoms: 6 Mo by 0.02 to 0.39 Å outwards. The Se ends 0.65 Å off the site, and as nearest neighbours has 6 Mo at 2.30 to 2.55 Å. By the cell's stress and the host's bulk modulus, each atom of Se would swell the crystal by 14.3 Å³, or 115% of a mean atom's volume. For the fixed cell's strain, 0.15 eV has been taken off its energy there. For a large misfit, larger cells changed the heats by up to 0.2 eV in our three tests, and may change them by more. This state has no moments, and no run started with one on the solute.", "On Mo the Se would change the volume by +6.1 Å³, ends 0.81 Å off the site, and has 3 C at 2.43 to 2.57 Å and 5 Mo at 2.45 to 2.70 Å. On C2 it would change the volume by +15.9 Å³, and has 6 Mo at 2.37 Å.", "No site between the atoms was calculated. Each cell was relaxed again after the Se had been pushed 0.3 Å off its place, so that no symmetry could hold it. That lowered the cell's energy by 0.52 eV for the lone Se on C1, and the results above are for that form. A lower form may still have been missed. Zero-point motion and the entropy of vibrations are left out.", "The remaining notes are on the crystal's structure and ground state.", "The crystal lies 19 meV per atom above another structure of this formula, one from the Materials Project in space group Pbcn."]}, "run_times": {"this_property": ["Choice of a supercell: 2 s on 16 vCPUs (AMD EPYC).", "r²SCAN single point, 2 runs (9 atoms, 1,536 k-points): 3 s each on one H100 GPU.", "r²SCAN single point, 9 runs: from 9 s (9 atoms, 1,536 k-points) to 7.8 min (72 atoms, 192 k-points) on 16 vCPUs, summing to 24 min.", "r²SCAN relaxation in a fixed cell, 10 runs (72 atoms, 3×3×3 k-mesh): from 40 s (5 steps) to 3.9 min (9 steps) on 16 vCPUs, summing to 21 min.", "Together these used 12 vCPU-hours and 5 s of an H100.", "Its runs, timed or not, include those on the perfect crystal, but not any shared ones behind its elements' energies and its competing phases."]}}